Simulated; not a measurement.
{"formula": "Zn4In2O7", "space_group": "P6_3/mmc", "property": "effective masses", "method": {"name": "r²SCAN without spin–orbit coupling or phonons, as the bare bands' conductivity masses, averaged over each edge's carriers at 300 K", "program": "The DFT code and BoltzTraP2 26.3.1"}, "notes": ["A carrier's mass is the harmonic mean over directions.", "The distance to the next band is the least at one k-point, among the states within 0.1 eV of the edge.", "Values are capped at 50 mₑ. A heavier mass is only rough, and the interpolation's noise can make it far too light.", "The remaining notes are on the crystal's structure and ground state.", "The gap of an oxide of Zn, Cd, In or tetravalent Sn in r²SCAN is often half the real one."], "caution": "Some of these results are doubtful; see the notes after them.", "values": {"electron_mass_mₑ": 0.22, "electron_density_of_states_mass_mₑ": 0.21, "effective_density_of_conduction_states_at_300_K_per_cm3": 2.5e+18, "conduction_bottom_at": "Γ", "distance_to_the_next_conduction_band_eV": 0.13, "hole_mass_mₑ": 3.7, "hole_masses_by_direction_mₑ": {"in the ab plane": 2.5, "along c": "over 50"}, "hole_density_of_states_mass_mₑ": 5.6, "effective_density_of_valence_states_at_300_K_per_cm3": 3.3e+20, "valence_top_at": "Γ", "distance_to_the_next_valence_band_eV": 0.0}, "structure": {"cell": {"a": 3.388, "c": 33.008}, "sites": [["Zn", "4e", 0, 0, 0.1665], ["Zn", "4f", "1/3", "2/3", 0.0906], ["In", "2a", 0, 0, 0], ["In", "2c", "1/3", "2/3", 0.25], ["O", "2b", 0, 0, 0.25], ["O", "4e", 0, 0, 0.1071], ["O", "4f", "1/3", "2/3", 0.0314], ["O", "4f", "1/3", "2/3", 0.1836]], "relaxed_in": "r²SCAN", "starting_structure": "a calculated one from the Alexandria database"}, "ground_state": {"method": "r²SCAN", "program": "dft", "energy_above_hull_meV_per_atom": 79, "magnetic_order": "none"}, "notes_on_the_results": {"notes": ["Holes, whose edge lies at Γ: 2.50 mₑ in the ab plane and 82 along c, with a harmonic mean of 3.69. Their density-of-states mass, with all bands and valleys, is 5.56 mₑ. Two bands meet at the edge.", "The gap of these bands, 1.13 eV, is well under HSE06's with spin–orbit coupling, 2.26, so a light band's mass is probably too light."], "on_the_method": {"known_error": "We have no test on bands as narrow as its holes', whose masses depend strongly on the functional, and whose real carriers often hop as small polarons."}}, "run_times": {"this_property": ["r²SCAN single point with band energies, 5 runs (26 atoms, 49 k-points): from 8 s (bands at 21 k-points) to 30 s (bands at 320 k-points) on 16 vCPUs (AMD EPYC), summing to 83 s.", "r²SCAN single point with band energies (26 atoms, 49 k-points, bands at 20 k-points): 15 s on 4 vCPUs (AMD EPYC).", "BoltzTraP2, band interpolation and Boltzmann transport (26 atoms, 12 bands, 83 irreducible k-points): 30 s on 4 vCPUs (AMD EPYC).", "Together these used 25 vCPU-minutes."]}}